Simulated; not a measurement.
{"material": "amorphous Nb₁O₁.₈₂N₀.₄₅ on GaN", "family": "amorphous insulators on GaN and silicon carbide", "design": {"channel": "GaN", "host": "Nb", "guest": null, "share": 0.2, "nitrogen": 0.2}, "what": "one cell of amorphous Nb₁O₁.₈₂N₀.₄₅", "formula": "Nb31N15O55", "method": "Quenched from the melt with the learned potential PET-MAD, which also gave the vibrations, and relaxed with its cell in r²SCAN (our DFT code). The gap with vibrations is from one snapshot, so its difference from the gap at rest is noisy. A gap is at Γ. It passes over one filled level for every 20 anions, and up to as many empty ones that are spread over fewer than ten atoms. Our DFT code is version 0.2.0, and VASP is version 6.6.1, in our patched build r10. PET-MAD gives forces in two ways, as the gradient of its energy and by a quicker direct prediction, which needn't agree with it. This cell was quenched with the gradient, and the glasses in the method's own check against measurements with the direct forces. The optical permittivity is from r²SCAN in VASP.", "check_against_measurements": {"summary": "Barriers for holes were compared with 18 photoemission values from three groups, mostly of simple oxides on GaN. A change of insulator within one group's values was 0.63 eV off, against 1.03 eV for predicting no change, but among the metal oxides alone it was hardly better than predicting no change. Barriers for electrons failed the same check (1.6 eV off, no better than no change), and oxynitrides, the interface's own dipole and the other properties are unchecked.", "properties": {"barrier for holes": {"bar": "missed, with an error in a change of 0.63 eV, where 0.5 was allowed and predicting no change gives 1.03", "least_change_taken_as_resolved": "0.65 eV"}}, "failed": {"barrier for electrons": "an error in a change of 1.63 eV, against a bar of 0.50 and 1.60 for predicting no change"}}, "known_limit": "Against 12 measured cases on GaN and SiC, ten of this method's conduction edges were within about 0.8 eV, as often high as low. MgO's was about 3 eV too low, and that of an oxide of Al and Ti 1.5 eV too high. So a change in the barrier for electrons between insulators was no better than predicting none.", "caveats": ["By our own rule, a cell is partly crystallised if its cations' strongest Bragg peak is over half a perfect crystal's. Glassy ones have 0.15 to 0.4 of it, and some lie between.", "The hybrid's gaps of these glasses can miss those of real films by about 2 eV either way. Silica's is 9.9 eV against a measured 8.9 (Afanas'ev and Stesmans, 2000), and MgO's barriers on GaN are 2.3 eV for holes and 0.1 for electrons, against a measured 1.2 and 2.8 (Supardan and colleagues, 2019)."], "quench_ps": 13.8, "partly_crystallised": false, "density_g_cm3": 4.196, "optical_permittivity_zz": 4.895, "gap_ev": {"r2scan": 2.71, "hse06": 3.514, "dielectric_dependent_pbe0": 3.91, "dielectric_dependent_pbe0_with_vibrations": 3.78}, "cations": {"Nb": {"anions_around": 5.355, "median_bond_angstrom": 1.974}}, "largest_force_left_ev_angstrom": 0.014, "structure_from_learned_potential": {"lattice_angstrom": [[11.662, 0.0, 0.0], [0.0, 11.662, 0.0], [0.0, 0.0, 11.662]], "sites_fractional": [["O", 0.6676, 0.748, 0.8015], ["O", 0.2325, 0.1537, 0.0858], ["O", 0.0703, 0.1924, 0.2677], ["O", 0.4818, 0.7153, 0.9893], ["Nb", 0.4958, 0.5501, 0.655], ["N", 0.2623, 0.3459, 0.2367], ["O", 0.1007, 0.1558, 0.8744], ["O", 0.8496, 0.0947, 0.8374], ["N", 0.7667, 0.9095, 0.6783], ["Nb", 0.6412, 0.1559, 0.1861], ["Nb", 0.4427, 0.4096, 0.8932], ["O", 0.2709, 0.12, 0.3374], ["O", 0.6457, 0.6146, 0.2681], ["Nb", 0.9429, 0.2702, 0.2288], ["O", 0.4377, 0.1663, 0.1815], ["O", 0.3477, 0.5479, 0.8848], ["Nb", 0.2394, 0.7242, 0.6638], ["O", 0.9643, 0.2624, 0.7149], ["O", 0.4048, 0.4213, 0.649], ["O", 0.2555, 0.1401, 0.6965], ["Nb", 0.0624, 0.5502, 0.4819], ["O", 0.4706, 0.4419, 0.3143], ["O", 0.061, 0.0029, 0.6855], ["Nb", 0.4209, 0.3314, 0.1934], ["O", 0.9469, 0.8537, 0.8162], ["Nb", 0.1961, 0.2661, 0.3916], ["Nb", 0.0203, 0.5073, 0.7422], ["O", 0.9825, 0.2238, 0.0465], ["N", 0.9996, 0.4199, 0.1966], ["O", 0.0793, 0.2344, 0.4971], ["O", 0.5973, 0.0341, 0.2963], ["N", 0.5636, 0.5069, 0.8059], ["N", 0.2636, 0.7673, 0.0229], ["Nb", 0.6222, 0.9183, 0.7396], ["Nb", 0.9049, 0.8658, 0.147], ["O", 0.3371, 0.9713, 0.8563], ["Nb", 0.4423, 0.7802, 0.5257], ["Nb", 0.3006, 0.0468, 0.1989], ["Nb", 0.4049, 0.8767, 0.9668], ["O", 0.6063, 0.8228, 0.147], ["O", 0.1587, 0.6499, 0.2532], ["Nb", 0.1481, 0.4765, 0.2203], ["N", 0.1478, 0.4445, 0.3952], ["O", 0.7753, 0.5143, 0.4199], ["Nb", 0.4988, 0.5967, 0.313], ["Nb", 0.794, 0.4778, 0.5783], ["Nb", 0.0692, 0.7915, 0.8902], ["Nb", 0.3372, 0.6225, 0.0332], ["N", 0.1249, 0.6081, 0.6255], ["O", 0.5221, 0.8951, 0.6118], ["O", 0.6017, 0.3013, 0.2121], ["O", 0.1608, 0.9752, 0.1376], ["N", 0.4098, 0.6878, 0.6768], ["O", 0.3063, 0.2824, 0.508], ["O", 0.6478, 0.1201, 0.0248], ["O", 0.8009, 0.2971, 0.8975], ["N", 0.5657, 0.9011, 0.9071], ["N", 0.4373, 0.4118, 0.053], ["O", 0.9555, 0.653, 0.4142], ["O", 0.0262, 0.8484, 0.2604], ["Nb", 0.9131, 0.2487, 0.5462], ["Nb", 0.8947, 0.9971, 0.7195], ["O", 0.2126, 0.5259, 0.075], ["N", 0.8533, 0.5353, 0.7461], ["Nb", 0.6496, 0.7782, 0.9857], ["N", 0.768, 0.3255, 0.5885], ["O", 0.5048, 0.7985, 0.3675], ["O", 0.6256, 0.0808, 0.7658], ["O", 0.7878, 0.9257, 0.2399], ["O", 0.0371, 0.782, 0.053], ["O", 0.5687, 0.2871, 0.8723], ["O", 0.7958, 0.1801, 0.1988], ["O", 0.7932, 0.8383, 0.0169], ["O", 0.4752, 0.6121, 0.4801], ["O", 0.8892, 0.2781, 0.3846], ["O", 0.3993, 0.6329, 0.194], ["O", 0.8782, 0.0966, 0.5822], ["O", 0.6584, 0.581, 0.6241], ["O", 0.3394, 0.305, 0.8297], ["Nb", 0.1857, 0.0195, 0.7841], ["Nb", 0.0893, 0.0936, 0.0371], ["O", 0.9537, 0.0055, 0.088], ["N", 0.2867, 0.8052, 0.5295], ["O", 0.1565, 0.3894, 0.6973], ["N", 0.1866, 0.834, 0.7679], ["Nb", 0.2788, 0.3011, 0.6731], ["O", 0.7111, 0.6171, 0.9694], ["Nb", 0.7069, 0.5906, 0.8125], ["Nb", 0.8066, 0.6573, 0.3397], ["O", 0.1154, 0.9624, 0.9281], ["Nb", 0.6825, 0.1828, 0.8815], ["N", 0.9659, 0.4509, 0.5696], ["O", 0.2843, 0.8813, 0.2636], ["O", 0.8558, 0.6969, 0.1979], ["O", 0.0224, 0.4115, 0.8799], ["Nb", 0.1655, 0.8004, 0.1922], ["O", 0.7314, 0.7854, 0.3994], ["O", 0.4122, 0.9633, 0.0955], ["Nb", 0.9609, 0.2651, 0.8724], ["Nb", 0.6364, 0.8775, 0.2901], ["O", 0.06, 0.6346, 0.8416]]}, "structure_after_r2scan": {"lattice_angstrom": [[11.714, -0.075, 0.035], [-0.075, 11.498, -0.005], [0.035, -0.005, 11.665]], "sites_fractional": [["O", 0.6708, 0.7472, 0.7992], ["O", 0.2361, 0.1558, 0.0831], ["O", 0.0706, 0.1907, 0.2694], ["O", 0.4834, 0.7134, 0.9909], ["Nb", 0.4962, 0.5494, 0.6535], ["N", 0.2628, 0.3464, 0.2376], ["O", 0.0953, 0.1591, 0.8718], ["O", 0.8535, 0.0987, 0.841], ["N", 0.7702, 0.9096, 0.6804], ["Nb", 0.6385, 0.1589, 0.1875], ["Nb", 0.4433, 0.4084, 0.8933], ["O", 0.2721, 0.1185, 0.3361], ["O", 0.6424, 0.6205, 0.2633], ["Nb", 0.9426, 0.2661, 0.2293], ["O", 0.4384, 0.1685, 0.1829], ["O", 0.3485, 0.5468, 0.8833], ["Nb", 0.2379, 0.7201, 0.6623], ["O", 0.959, 0.2956, 0.7197], ["O", 0.4067, 0.4183, 0.6455], ["O", 0.2593, 0.133, 0.6939], ["Nb", 0.06, 0.5538, 0.4778], ["O", 0.4691, 0.4448, 0.3174], ["O", 0.0633, 0.9965, 0.6868], ["Nb", 0.4212, 0.3355, 0.1952], ["O", 0.9494, 0.8494, 0.8236], ["Nb", 0.1962, 0.2669, 0.3909], ["Nb", 0.0154, 0.4913, 0.7345], ["O", 0.9873, 0.2269, 0.0492], ["N", 0.9951, 0.4209, 0.2047], ["O", 0.0784, 0.2383, 0.4977], ["O", 0.5986, 0.0352, 0.2995], ["N", 0.5628, 0.5066, 0.8035], ["N", 0.2641, 0.7676, 0.0211], ["Nb", 0.6235, 0.9203, 0.7386], ["Nb", 0.9039, 0.8658, 0.1446], ["O", 0.3407, 0.9711, 0.8553], ["Nb", 0.4401, 0.7816, 0.5251], ["Nb", 0.3015, 0.046, 0.198], ["Nb", 0.4057, 0.8773, 0.9655], ["O", 0.607, 0.8272, 0.144], ["O", 0.1502, 0.6482, 0.2597], ["Nb", 0.1462, 0.4766, 0.2211], ["N", 0.1507, 0.4454, 0.3967], ["O", 0.7712, 0.5098, 0.4106], ["Nb", 0.4969, 0.6028, 0.3113], ["Nb", 0.7916, 0.4789, 0.5704], ["Nb", 0.0721, 0.7821, 0.8915], ["Nb", 0.3376, 0.6208, 0.0318], ["N", 0.1197, 0.6033, 0.6233], ["O", 0.5249, 0.8949, 0.6098], ["O", 0.6019, 0.3066, 0.2128], ["O", 0.161, 0.975, 0.1369], ["N", 0.4063, 0.6866, 0.6773], ["O", 0.3067, 0.2783, 0.506], ["O", 0.643, 0.1181, 0.0266], ["O", 0.8005, 0.2989, 0.9085], ["N", 0.5679, 0.9, 0.9045], ["N", 0.4378, 0.4172, 0.0539], ["O", 0.948, 0.6588, 0.4183], ["O", 0.0243, 0.8504, 0.2611], ["Nb", 0.9138, 0.2534, 0.545], ["Nb", 0.8985, 0.9936, 0.7277], ["O", 0.2118, 0.5242, 0.0767], ["N", 0.8542, 0.5319, 0.7398], ["Nb", 0.6496, 0.7754, 0.9839], ["N", 0.7634, 0.3261, 0.5853], ["O", 0.5012, 0.7972, 0.3653], ["O", 0.6291, 0.0841, 0.7645], ["O", 0.7886, 0.9261, 0.238], ["O", 0.038, 0.7791, 0.056], ["O", 0.5705, 0.2886, 0.8757], ["O", 0.793, 0.1829, 0.1939], ["O", 0.7932, 0.837, 0.0171], ["O", 0.4779, 0.6144, 0.4815], ["O", 0.8859, 0.2669, 0.3851], ["O", 0.3948, 0.6352, 0.1947], ["O", 0.8887, 0.1027, 0.5975], ["O", 0.6599, 0.5805, 0.6228], ["O", 0.3416, 0.3008, 0.8287], ["Nb", 0.1872, 0.0144, 0.7835], ["Nb", 0.0931, 0.0952, 0.0358], ["O", 0.9564, 0.0072, 0.0879], ["N", 0.284, 0.8037, 0.5299], ["O", 0.1612, 0.385, 0.6958], ["N", 0.1901, 0.8311, 0.7695], ["Nb", 0.2823, 0.2965, 0.6717], ["O", 0.7104, 0.6131, 0.9666], ["Nb", 0.7088, 0.5887, 0.8094], ["Nb", 0.8045, 0.6581, 0.3387], ["O", 0.1192, 0.9627, 0.9288], ["Nb", 0.6826, 0.1839, 0.8856], ["N", 0.9635, 0.4457, 0.5579], ["O", 0.282, 0.88, 0.2639], ["O", 0.8555, 0.6951, 0.1967], ["O", 0.0227, 0.4181, 0.8897], ["Nb", 0.1605, 0.8004, 0.193], ["O", 0.7285, 0.7866, 0.4003], ["O", 0.4136, 0.9643, 0.0949], ["Nb", 0.9605, 0.2708, 0.8794], ["Nb", 0.6362, 0.8773, 0.2892], ["O", 0.0635, 0.6304, 0.8373]]}, "run_times": ["r²SCAN and HSE06 on the channel's crystal in our DFT code (4 atoms): 11 s on 16 vCPUs (Intel Xeon).", "melt and quench of the insulator on the channel with PET-MAD, 10 runs (284 atoms): 994 to 1,661 s each on 16 vCPUs (AMD EPYC, Intel Xeon).", "r²SCAN relaxation of the stack in our DFT code, 10 runs (374 atoms): 409 to 1,223 s each on 16 vCPUs (AMD EPYC, Intel Xeon).", "melt, quench and vibrations of the glass with PET-MAD, on its energy's gradient, 6 runs (101 atoms): 2,544 to 3,145 s each on 4 vCPUs (AMD EPYC).", "r²SCAN relaxation of the glass in our DFT code, 6 runs (101 atoms): 248 to 1,677 s each on 16 vCPUs (AMD EPYC, Intel Xeon).", "levels of the glass in our DFT code, once with HSE06 and twice with dielectric-dependent PBE0, 6 runs (101 atoms): 246 to 485 s each on 16 vCPUs (AMD EPYC, Intel Xeon)."]}